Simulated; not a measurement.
{"formula": "C28H24HgN2O2S2", "space_group": "P-1", "property": "Bader charges", "method": {"name": "r²SCAN+rVV10, with Bader's analysis of the density", "program": "our DFT code", "known_error": "In our tests on over 100 crystals, our DFT code's and VASP's mean charges of an element differed by 0.01 e in the median, and by about 0.3 e at most, in perchlorates, where our DFT code's match a calculation with all the electrons."}, "notes": ["Sites are numbered by element in the order of the structure's list, and are given only where an element's atoms differ by 0.05 e or more.", "A Bader charge is not an oxidation state: in a salt it's usually smaller, and in an alloy it also counts how the atoms share the space.", "Our own script averages the atoms' charges, and gives any maximum of the density on a bond between two like atoms of a non-metal or metalloid to those atoms.", "The values leave out spin–orbit coupling.", "The remaining notes are on the crystal's structure and ground state.", "In a crystal of molecules, the gap in r²SCAN+rVV10 was typically 35 to 45% narrower than by G₀W₀ in our tests."], "structure": {"cell": {"a": 4.631, "b": 11.307, "c": 12.069, "alpha": 102.53, "beta": 99.54, "gamma": 93.65}, "sites": [["N", "2i", 0.1841, 0.1964, 0.8556], ["H", "2i", 0.021, 0.7893, 0.1271], ["H", "2i", 0.0863, 0.0327, 0.7308], ["H", "2i", 0.1651, 0.4924, 0.3387], ["H", "2i", 0.1492, 0.5822, 0.1682], ["H", "2i", 0.2028, 0.6714, 0.6071], ["H", "2i", 0.2263, 0.4316, 0.5435], ["H", "2i", 0.2578, 0.9631, 0.4337], ["H", "2i", 0.2689, 0.2777, 0.3236], ["H", "2i", 0.2562, 0.4594, -0.0136], ["H", "2i", 0.4055, 0.338, 0.7048], ["H", "2i", 0.4373, 0.1105, 0.7436], ["H", "2i", 0.4451, 0.8677, 0.5951], ["Hg", "1a", 0, 0, 0], ["C", "2i", 0.085, 0.1813, 0.6463], ["C", "2i", 0.1167, 0.3457, 0.5486], ["C", "2i", 0.1231, 0.712, 0.5358], ["C", "2i", 0.1549, 0.8758, 0.4383], ["C", "2i", 0.205, 0.1228, 0.7428], ["C", "2i", 0.2187, 0.2929, 0.6393], ["C", "2i", 0.2129, 0.4391, 0.259], ["C", "2i", 0.2048, 0.4897, 0.1635], ["C", "2i", 0.2589, 0.8228, 0.529], ["C", "2i", 0.2751, 0.3194, 0.2512], ["C", "2i", 0.2649, 0.4207, 0.0614], ["C", "2i", 0.3375, 0.2497, 0.1492], ["C", "2i", 0.337, 0.302, 0.054], ["C", "2i", 0.4119, 0.2318, 0.9438], ["O", "2i", 0.3318, 0.7892, 0.0626], ["S", "2i", 0.4059, 0.0961, 0.1438]], "relaxed_in": "r²SCAN+rVV10", "starting_structure": "a measured one from the Crystallography Open Database"}, "values": {"mean_charges_e": {"N": -1.32, "H": 0.09, "Hg": 0.61, "C": 0.1, "O": -1.26, "S": -0.21}, "charges_of_unlike_sites_e": {"H1": 0.51, "H2": 0.05, "H3": 0.05, "H4": 0.05, "H5": 0.05, "H6": 0.04, "H7": 0.04, "H8": 0.06, "H9": 0.06, "H10": 0.06, "H11": 0.07, "H12": 0.05, "C1": -0.02, "C2": -0.05, "C3": -0.05, "C4": -0.04, "C5": 0.36, "C6": -0.04, "C7": -0.04, "C8": -0.04, "C9": -0.04, "C10": -0.02, "C11": -0.03, "C12": -0.13, "C13": -0.01, "C14": 1.54}, "mean_basin_volumes_Å3": {"N": 13.1, "H": 6.5, "Hg": 24.9, "C": 10.8, "O": 17.0, "S": 28.2}}, "ground_state": {"method": "r²SCAN+rVV10", "program": "our DFT code", "energy_above_hull_meV_per_atom": 176, "magnetic_order": "none"}, "notes_on_the_results": {"notes": ["The remaining notes are on the crystal's structure and ground state.", "Its volume ends 7% smaller than in the measured structure from which it began. The calculation leaves out thermal and zero-point expansion."]}, "run_times": {"this_property": ["Our DFT code, r²SCAN+rVV10 single point with Bader charges (59 atoms, 72 k-points): 28 s on 16 vCPUs (AMD EPYC)."]}}